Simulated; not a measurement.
{"formula": "SrCaCrF7", "space_group": "Pnma", "property": "surface energy and band edges", "of": {"face": "(1 0 0)", "termination": "F, with CaF4 at 1.22 Å beneath it as cut"}, "method": {"name": "r²SCAN+U (U = 1 eV on Cr) on a slab, with HSE06 for the band edges that are marked so", "program": "dft", "known_error": "Magnets with a gap are untested, and on ten faces of other crystals ionisation energies were on average 0.8 eV too low in r²SCAN and 0.4 eV off in HSE06, and up to 1.7 and 1.1 too low. No slab in those tests had a U."}, "notes": ["The slab was started in the crystal's magnetic order, and no other was tried at the face.", "The band edges are the crystal's own, and leave out the face's states in the gap.", "The moments are sizes, for each element's outermost atoms, however deep those lie. Each is within a sphere whose radius is about 0.4 of its atom's shortest bond, so a change in that bond at the face changes the value by that alone.", "The cut isn't flat, but goes round some atoms.", "The cut breaks 5.6 Ca–F (2.26 to 2.27 Å) and 5.6 Sr–F (2.44 to 2.48 Å) bonds per nm², for the two new faces together.", "With a U, the d or f electrons at a face may have several states, and no other was sought.", "The slab is bare and stoichiometric. A learned potential (PET-OMat) chose its cut and starting positions, from which r²SCAN+U relaxed it, with its middle held. A reconstruction may have been missed.", "The remaining notes are on the crystal's structure and ground state.", "In our tests on five chlorides and bromides, the gap in r²SCAN with a U was up to 1.5 eV too narrow. We have tested no fluoride, whose gap may be several eV too narrow.", "r²SCAN+U can choose the wrong magnetic order, or give one to a crystal that really has none."], "caution": "The crystal's structure or ground state is in some doubt; see the notes after the results.", "structure": {"cell": {"a": 7.936, "b": 7.298, "c": 9.847}, "sites": [["Sr", "4c", 0.1967, 0.25, 0.1087], ["Ca", "4c", 0.3791, 0.25, 0.7562], ["Cr", "4c", 0.1833, 0.25, 0.4445], ["F", "4c", 0.1237, 0.25, 0.8606], ["F", "4c", 0.3927, 0.25, 0.3554], ["F", "4c", 0.4625, 0.25, 0.9769], ["F", "8d", 0.1152, 0.065, 0.3172], ["F", "8d", 0.2396, 0.5769, 0.0775]], "relaxed_in": "r²SCAN+U (U = 1 eV on Cr)", "starting_structure": "a calculated one from the Materials Project", "slab": {"atoms": 120, "thickness_A": 23.8, "surface_cell": {"a": 7.3, "b": 9.85, "gamma": 90.0}}}, "values": {"surface_energy_J_per_m2": 0.71, "ionisation_energy_eV": 7.37, "electron_affinity_eV": 3.22, "ionisation_energy_hse06_eV": 8.57, "electron_affinity_hse06_eV": 2.63, "gap_at_face_eV": 3.36, "filled_surface_states_above_valence_top_eV": 0.65, "empty_surface_states_below_conduction_bottom_eV": 0.14, "tensile_surface_stress_averaged_over_directions_N_per_m": 0.4, "outer_atoms_move_out_from_slab_middle_A": {"F": 0.07}, "moment_within_spheres_of_topmost_atoms_μB": {"Cr": 2.28}, "their_moment_within_spheres_in_the_crystal_μB": {"Cr": 2.38}}, "ground_state": {"method": "r²SCAN+U", "program": "dft", "energy_above_hull_meV_per_atom": 1, "magnetic_order": "ferromagnetic", "kind_of_order_is_decided_in_this_method": false}, "notes_on_the_results": {"notes": ["Another cut of this face gives 0.71 J/m².", "The remaining notes are on the crystal's structure and ground state.", "The magnetic order is undecided, since the lowest states are too close to rank with confidence."]}, "run_times": {"this_property": ["The learned potential PET-OMat, first guess at the structure, which DFT may not use (40 atoms): 10 s on 4 vCPUs (AMD EPYC).", "The learned potential PET-OMat, screening and relaxations of candidate slabs, 4 runs: from 82 s (at most 96 atoms, 1 face) to 14 min (at most 200 atoms, 7 faces) on 16 vCPUs (AMD EPYC), summing to 22 min.", "r²SCAN+U relaxation in a fixed cell, 8 runs (spin-polarised, cell with vacuum): from 83 s (80 atoms, 6 k-points, 6 steps) to 3.4 min (120 atoms, 6 k-points, 7 steps) on 16 vCPUs, summing to 21 min.", "r²SCAN+U single point, 5 runs (spin-polarised): from 52 s (40 atoms, 3×3×3 k-mesh) to 2.3 min (80 atoms, 9 k-points, cell with vacuum) on 4 vCPUs, summing to 7.5 min.", "r²SCAN+U single point, 10 runs (spin-polarised, cell with vacuum): from 44 s (80 atoms, 4 k-points) to 3.8 min (120 atoms, 9 k-points) on 16 vCPUs (Intel Xeon), summing to 18 min.", "r²SCAN+U single point with band energies, 5 runs (spin-polarised): from 28 s (40 atoms, 3×3×3 k-mesh, bands at 1 k-point) to 9.4 min (120 atoms, 9 k-points, bands at 16 k-points, cell with vacuum) on 16 vCPUs (Intel Xeon), summing to 24 min.", "r²SCAN+U single point with band energies (40 atoms, 12 k-points, bands at 1 k-point, spin-polarised): 71 s on 4 vCPUs (Intel Xeon).", "HSE06 single point with band energies (40 atoms, 12 k-points, bands at 5 k-points, spin-polarised): 81 s on 32 vCPUs (Intel Xeon).", "HSE06 single point, 4 runs (80 atoms, 4 k-points, spin-polarised, cell with vacuum): 4.2 to 7.5 min each on 16 vCPUs (Intel Xeon), summing to 26 min.", "Together these used 31 vCPU-hours.", "These runs were for 4 cuts of its faces together."]}}